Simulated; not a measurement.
{"formula": "Sr2MgSb2", "space_group": "Cmc2_1", "property": "large polarons", "method": {"name": "r²SCAN+rVV10, by Fröhlich's model and Feynman's solution of it, from the band masses, the Born charges and the vibrations at Γ, with the response to a field in r²SCAN", "program": "dft", "known_error": "In our tests on six simple semiconductors and halides, the electrons' coupling lay within 20% of the value that follows from measurements in five (listed by Devreese, arXiv:cond-mat/0004497) and was half of it in CuCl (whose measured phonon we took from memory), and holes, edges of d or f bands and compounds of Pb, Bi or Po weren't tested."}, "notes": ["Spin–orbit coupling is left out. Where an edge is made of the levels of Sb, other than s levels, it can change that carrier's mass severalfold, and the other values change with the mass.", "Masses are in electron masses, at the polar phonons' energy from each band edge, and α is the Fröhlich coupling. The model leaves out short-range forces, which can trap a carrier whatever its α.", "Here k is in the reciprocal vectors of the cell that is given.", "The remaining notes are on the crystal's structure and ground state.", "Without spin–orbit coupling, a narrow gap in r²SCAN+rVV10 of a compound of Sb, Te, Hg or Tl can be too wide as well as too narrow.", "With spin–orbit coupling a gap in r²SCAN+rVV10 is usually too narrow, so it needn't be nearer the real one than the gap without."], "caution": "Some of these results are doubtful; see the notes after them.", "structure": {"cell": {"a": 4.766, "b": 17.834, "c": 7.938}, "sites": [["Sr", "4a", 0, 0.0293, 0], ["Sr", "4a", 0, 0.2027, 0.3264], ["Mg", "4a", 0, 0.4051, 0.1545], ["Sb", "4a", 0, 0.1713, 0.7423], ["Sb", "4a", 0, 0.4364, 0.7891]], "relaxed_in": "r²SCAN+rVV10", "starting_structure": "a calculated one, made by putting other elements into a structure from the Materials Project or the Crystallography Open Database and relaxing it with the learned potential PET-OMat"}, "values": {"electron_frohlich_coupling": 0.785, "electron_polaron_binding_meV": 16, "electron_polaron_mass_m_e": 0.36, "hole_frohlich_coupling": 0.986, "hole_polaron_binding_meV": 21, "hole_polaron_mass_m_e": 0.75, "mean_longitudinal_polar_phonon_meV": 21}, "ground_state": {"method": "r²SCAN+rVV10", "program": "dft", "energy_above_hull_meV_per_atom": 0, "magnetic_order": "none"}, "notes_on_the_results": {"notes": ["ε∞ is 8.34 and ε₀ is 14.2, and 1/ε∞ − 1/ε₀, as a mean over directions, is 0.0493. The longitudinal polar modes that screen most lie between 16 and 33 meV.", "Electrons, at the zone-boundary point k = (0, 1, 0): the conductivity mass is 0.31, and α uses ⟨√m⟩² = 0.37. Summed over the polar modes, α is 0.79, and with a mean phonon of 21 meV the length √(ħ/2mω) is 22.3 Å. The polaron is bound by 16.4 meV, and its mass is 0.36. With the band's anisotropy, the coupling adds to the polaron's mass, to first order, as α = 0.96 would in a round band. By direction and band, the masses run from about 0.14 to 0.77 or more, so one mass stands for them only roughly.", "Holes, at a point near k = (0.04, 0.11, 0): the conductivity mass is 0.62, and α uses ⟨√m⟩² = 0.61. Summed over the polar modes, α is 0.99, and with a mean phonon of 21 meV the length √(ħ/2mω) is 17.3 Å. The polaron is bound by 20.9 meV, and its mass is 0.75. With the band's anisotropy, the coupling adds to the polaron's mass, to first order, as α = 1.11 would in a round band. By direction and band, the masses run from about 0.35 to 1.2 or more, so one mass stands for them only roughly.", "Each band within 0.12 eV of an edge is calculated out to 0.4 Å⁻¹ from it, and interpolated smoothly between the calculated directions. The conductivity mass is from the carriers' mean squared speed in those bands, by Boltzmann's weights. Their kT is set to two fifths of the phonons' energy, so that a parabolic band's current would be carried at that energy.", "For the coupling and the range of masses, a band is taken as a parabola in each direction, which understates α and the polaron's mass where it flattens further out. Where it doesn't reach the phonons' energy, the parabola is fitted where it comes nearest to that, and is rough. In the coupling, a split-off band counts by its Boltzmann factor at 300 K, or is left out if it's over 0.04 eV away and flat in some direction. A polaron's mass is the conductivity mass times the factor that Feynman's whole solution gives for the ellipsoid that best fits its band.", "With so narrow a calculated gap, ε∞ and a light band's mass can be far off, and the polarons' values with them."]}, "run_times": {"this_property": ["r²SCAN+rVV10 finite-difference Γ-point phonons with their ground state (10 atoms, 80 k-points): 1.8 min on 16 vCPUs (AMD EPYC).", "r²SCAN DFPT permittivity and Born charges with their ground state (10 atoms, 80 k-points, 270-point k-mesh for the density and further k-points of its own for the field's response): 58 s on 16 vCPUs (AMD EPYC).", "r²SCAN+rVV10 single point with band energies, 2 runs (10 atoms, 36 k-points): 12 s (bands at 56 k-points) and 18 s (bands at 197 k-points) on 16 vCPUs (AMD EPYC).", "r²SCAN+rVV10 single point with band energies (10 atoms, 36 k-points, bands at 1 k-point): 11 s on 4 vCPUs (AMD EPYC).", "Together these used 52 vCPU-minutes."]}}